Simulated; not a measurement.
{"formula": "MnUO4", "space_group": "Imma", "property": "lattice thermal conductivity", "of": {"temperature_K": 300}, "method": {"name": "the phonons' Boltzmann equation with three-phonon, four-phonon and isotope scattering but none by spins, and wave-like tunnelling between branches, on forces from r²SCAN+U", "program": "The DFT code, phono3py 4.13 and FourPhonon 1.3, with our own scripts for the force constants", "known_error": "In our test of r²SCAN near 300 K on 44 crystals that are bonded in three dimensions, it lay typically 13% above single crystals' measured values and 50% above polycrystals', and one in ten was off by a factor of 2. None of those was a metal or a magnet, or held hydrogen."}, "notes": ["The conductivity is a mean over directions, for the perfect lattice as it is at 0 K, whether or not that survives to this temperature.", "The force constants were fitted to the forces in 118 randomly displaced supercells, with Born charges found by perturbation theory with PBEsol+U, on the crystal as relaxed in that, with a U of 3.9 eV on Mn.", "The forces are those of the ferromagnetic state that was calculated, at 0 K. Heat that the spins carry is left out, and so is their scattering of phonons. That scattering would lower the lattice's part, above all where the spins are disordered. In our test at 300 K, MnF₂, MnO and MnTe, and NiO and Fe₂O₃ with a U, came out at 0.7 to 1.4 times their measured conductivities, but Cr₂O₃ at 3.4 times.", "The strongest bonds set the cubic forces' share, which says little of a loosely held atom.", "The carriers' medians are weighted by the heat that each mode carries, and that of the free path needn't be the product of the other two. These medians follow whichever modes still carry the heat, so more scattering can raise them.", "Branches are counted from the lowest at each wavevector.", "The phonons' mesh has 686 wavevectors, and a listed mode's share of the heat is that of all its equivalent wavevectors together. The modes nearest Γ also stand for the longer waves that the mesh misses, so their shares, and those of the lowest frequencies, depend on the mesh.", "Tunnelling between branches is in the conductivity, and is left out of the shares of the heat and of the medians.", "An element's sites are numbered in the order in which the structure lists them.", "The heat capacity and the diffusivity too are the vibrations' alone.", "Wavevectors q are in the reciprocal axes of the conventional cell.", "The vibrations are calculated without spin–orbit coupling, which can shift them with such heavy atoms.", "The remaining notes are on the crystal's structure and ground state.", "In our tests on oxides of divalent Mn or Ni, the gap in r²SCAN with a U was mostly too narrow, by up to 1.8 eV.", "With spin–orbit coupling a gap in r²SCAN+U is usually too narrow, so it needn't be nearer the real one than the gap without.", "r²SCAN+U can choose the wrong magnetic order, or give one to a crystal that really has none."], "structure": {"cell": {"a": 6.649, "b": 7.007, "c": 6.726}, "sites": [["Mn", "4a", 0, 0, 0], ["U", "4e", 0, 0.25, 0.4823], ["O", "8h", 0, 0.0137, 0.6907], ["O", "8i", 0.2063, 0.25, 0.0188]], "relaxed_in": "r²SCAN+U (U = 1.7 eV on Mn and 1 eV on uranium)", "starting_structure": "a measured one from the Crystallography Open Database"}, "values": {"conductivity_W_per_m_K": 6.7, "conductivity_by_axis_W_per_m_K": {"a": 6.5, "b": 8.4, "c": 5.3}, "isotopically_pure_conductivity_W_per_m_K": 6.7, "conductivity_in_100_nm_grains_W_per_m_K": 5.2, "conductivity_by_axis_within_one_100_nm_grain_W_per_m_K": {"a": 5.3, "b": 6.5, "c": 3.8}, "frequency_below_which_heat_is_carried_in_100_nm_grains_cm-1": {"50%": 82, "90%": 388}, "percent_of_heat_by_the_lowest_three_branches_in_100_nm_grains": 50, "lattice_thermal_diffusivity_mm2_per_s": 2.6, "isochoric_heat_capacity_MJ_per_m3_K": 2.59, "heat_carriers": {"median_free_path_nm": 18, "median_speed_km_per_s": 2.6, "median_lifetime_ps": 6.4, "percent_of_heat_capacity_that_carries_half_the_heat": 2.9}, "frequency_below_which_heat_is_carried_cm-1": {"50%": 70, "90%": 298}, "percent_of_heat_by_frequency_cm-1": {"0 to 50": 30, "50 to 100": 40, "100 to 150": 11, "150 to 200": 4, "200 to 250": 3, "250 to 300": 1, "300 to 350": 1, "350 to 400": 1, "400 to 450": 2, "over 450": 5}, "percent_of_heat_by_branch": {"1": 28, "2": 16, "3": 14, "4": 13, "5": 7, "6": 2, "7 to 36": 20}, "modes_that_carry_the_most_heat": [{"branch": 1, "at": "q = (0, 1/7, 0)", "equivalent_wavevectors": 2, "frequency_cm-1": 18, "speed_km_per_s": 2.6, "lifetime_ps": 200, "percent_of_heat": 3.1}, {"branch": 2, "at": "q = (0, 0, 1/7)", "equivalent_wavevectors": 2, "frequency_cm-1": 18, "speed_km_per_s": 2.6, "lifetime_ps": 170, "percent_of_heat": 2.6}, {"branch": 1, "at": "q = (1/7, 1/7, 0)", "equivalent_wavevectors": 4, "frequency_cm-1": 21, "speed_km_per_s": 2.3, "lifetime_ps": 110, "percent_of_heat": 2.3}, {"branch": 1, "at": "q = (1/7, 1/7, 2/7)", "equivalent_wavevectors": 8, "frequency_cm-1": 45, "speed_km_per_s": 3.3, "lifetime_ps": 30, "percent_of_heat": 1.9}, {"branch": 1, "at": "q = (1/7, 1/7, 1/7)", "equivalent_wavevectors": 8, "frequency_cm-1": 33, "speed_km_per_s": 2.8, "lifetime_ps": 26, "percent_of_heat": 1.4}, {"branch": 1, "at": "q = (1/7, 0, 0)", "equivalent_wavevectors": 2, "frequency_cm-1": 11, "speed_km_per_s": 1.5, "lifetime_ps": 200, "percent_of_heat": 1.1}, {"branch": 2, "at": "q = (1/7, 0, 2/7)", "equivalent_wavevectors": 4, "frequency_cm-1": 45, "speed_km_per_s": 4.5, "lifetime_ps": 17, "percent_of_heat": 1.1}, {"branch": 4, "at": "q = (0, 1/7, 1/7)", "equivalent_wavevectors": 4, "frequency_cm-1": 61, "speed_km_per_s": 4.8, "lifetime_ps": 11, "percent_of_heat": 1.0}], "heat_capacity_weighted_anharmonic_linewidth_percent_of_frequency": 2.8, "cubic_forces_at_classical_thermal_displacements_percent_of_harmonic": 14, "four_phonon_percent_of_heat_carrying_phonons_scattering": 7, "tunnelling_percent_of_conductivity": 7}, "ground_state": {"method": "r²SCAN+U", "program": "dft", "energy_above_hull_meV_per_atom": 17, "magnetic_order": "ferromagnetic"}, "notes_on_the_results": {"notes": ["The conductivity would be 7% higher without four-phonon scattering, and 1% lower in the relaxation-time approximation.", "Our own correction for the longest sound waves, which phono3py's mesh samples poorly, gives 8% of the conductivity.", "The grains' walls are taken to scatter every phonon. The conductivity in grains includes 0.45 W/(m K) of tunnelling, which was calculated again with the walls' scattering added to the modes' widths. The values by axis within one grain include tunnelling.", "Tunnelling isn't calculated again for the mean values without four-phonon scattering and with one isotope of each element, but is held at 0.45 W/(m K).", "By the fitted force constants, the lowest optical mode at Γ is 37 cm⁻¹, moving the atoms mostly along c, with 82% of its kinetic energy on U and 18% on O (11% on O2); and the lowest mode of the waves that double the cell, at q = (1/2, 1/2, 0), is 55 cm⁻¹, moving the atoms mostly along c, with 81% of its kinetic energy on U and 11% on O. Under 40 cm⁻¹ the fit can be off by tens of cm⁻¹, and can hide a weak instability. A mode can be low because its atoms are heavy, so these shares needn't show which atom is held most loosely.", "A separate calculation of its harmonic spectrum, by frozen waves, found no imaginary mode at its own wavevectors."]}, "run_times": {"this_property": ["Drawing of randomly displaced supercells: 2 s on 4 vCPUs (AMD EPYC).", "r²SCAN+U single point, 122 runs (spin-polarised): from 36 s (36 atoms, 12 k-points) to 2.8 min (60 atoms, 16 k-points) on 16 vCPUs, summing to 2.7 h.", "PBEsol+U single point, 2 runs (12 atoms, spin-polarised): 11 s (4×4×4 k-mesh) and 22 s (256 k-points) on 4 vCPUs (AMD EPYC).", "PBEsol+U relaxation (12 atoms, 108 k-points, spin-polarised, 12 steps): 54 s on 16 vCPUs (AMD EPYC).", "PBEsol+U single point with band energies (12 atoms, 256 k-points, bands at 153 k-points, spin-polarised): 17 s on 16 vCPUs (AMD EPYC).", "PBEsol+U single point with band energies (12 atoms, 256 k-points, bands at 34 k-points, spin-polarised): 36 s on 4 vCPUs (AMD EPYC).", "PBEsol+U DFPT permittivity and Born charges with their ground state (12 atoms, 192 k-points, 384-point k-mesh for the field's response in a reduced basis, 640-point k-mesh for the sum of the electric susceptibility, spin-polarised): 3.8 min on 16 vCPUs (AMD EPYC).", "phono3py and FourPhonon, phonon Boltzmann transport with three-phonon scattering and randomly sampled four-phonon processes, after a fit of force constants to given forces (12 atoms, 686 three-phonon q-points): 4.6 min on 16 vCPUs (AMD EPYC).", "Together these used 47 vCPU-hours."]}}